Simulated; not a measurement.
{"formula": "RhSbO4", "space_group": "Cmmm", "property": "optical response and colour of a metal", "method": {"name": "r²SCAN", "program": "dft", "known_error": "In our tests on 21 metals, its reflectance near 633 nm missed the measured one by 4 percentage points in the median, but by 19 to 28 in copper, TiN and AuAl₂, and in an earlier test by 38 in VN."}, "notes": ["The spectrum is that of independent particles, without local fields or spin–orbit coupling. The free electrons' damping isn't calculated, but taken as 0.1 eV. The transitions between bands are smeared by 0.1 eV, and their lifetimes, which would smooth peaks and dips, are left out.", "A reflectance is a flat surface's at normal incidence, and the colour is that of its mirror reflection in daylight. They and ε are means over polarisations. The film is free-standing and has that mean ε, and the sunlight is AM1.5G. The sphere is far smaller than the wavelength, and a value for a range is a mean over photon energy.", "Correlation, which makes the electrons of a narrow d band heavier, is left out, so the real plasma energies are probably lower.", "The remaining notes are on the crystal's structure and ground state.", "The ground state's two gaps alone don't show whether spin–orbit coupling has inverted the bands."], "caution": "Some of these results are doubtful; see the notes after them.", "structure": {"cell": {"a": 6.432, "b": 6.557, "c": 3.167}, "sites": [["Rh", "2a", 0, 0, 0], ["Sb", "2c", 0.5, 0, 0.5], ["O", "4h", 0.1959, 0, 0.5], ["O", "4i", 0, 0.3088, 0]], "relaxed_in": "r²SCAN", "starting_structure": "a calculated one from the Alexandria database"}, "values": {"unscreened_plasma_energy_of_free_electrons_eV": null, "polarisation_of_plasmon_and_onset": "none, as they are those of the mean ε", "lowest_plasmon_eV": null, "interband_onset_eV": 1.89, "reflectance_percent": {"450 nm": 22, "550 nm": 22, "633 nm": 22, "650 nm": 22}, "permittivity_at_633_nm": {"ε1": 7.5, "ε2": 1.2}, "interband_ε2": {"0.5 eV": 0.01, "0.75 eV": 0.01, "1 eV": 0.02, "1.25 eV": 0.06, "1.5 eV": 0.39, "2 eV": 1.2, "3 eV": 2.2, "5 eV": 7.1}, "colour_CIELAB": {"L*": 54, "a*": 0, "b*": 0, "C*": 0}, "sunlight_absorbed_by_an_opaque_piece_percent": 80, "daylight_through_a_10_nm_film_percent": 75, "width_of_hyperbolic_range_eV": 0.0, "absorption_of_a_small_sphere_in_water_um2_per_um3": {"400 to 700 nm": 4.7, "700 to 1350 nm": 0.44}, "mean_interband_ε2_from_800_to_2500_nm": 0.08}, "ground_state": {"method": "r²SCAN", "program": "dft", "energy_above_hull_meV_per_atom": 34, "magnetic_order": "none"}, "notes_on_the_results": {"notes": ["In this method it is a semimetal, whose few free carriers depend on how the Fermi level is smeared. Their plasma energy comes out about 0.9 eV (0.8 along a, 1.0 along b and 0.9 along c), which is too rough to count as a value, and the plasmon gets none either.", "Up to 8 eV, the mean ε₂ of the transitions between bands has local peaks of 2.9 at 2.8 eV and 7.8 at 5.7 eV. It first reaches 1 at 1.89 eV.", "At 633 nm, depending on the polarisation, it reflects 24% along a, 19% along b and 23% along c, a contrast of 5 points.", "Between 0.5 and 5 eV, a small sphere of it in water absorbs with its most prominent peak at 2.92 eV, where its cross-section for each volume is 8.0 μm² per μm³ and ε is 6.8 + 4.3i for the polarisation that absorbs most. By 5 eV that cross-section has risen further, to 25. The sphere's plasmon needs ε₁ near −3.5 and a small ε₂.", "From 7.25 eV to 7.55 eV, ε₁ is negative for one polarisation and positive for another, and that is the widest of several such stretches. But to count as hyperbolic it has to be larger in size than ε₂ in both, and no such range is 0.05 eV wide. Within that stretch it comes nearest at 7.40 eV, where ε is −0.42 + 4.1i along a, 0.35 + 4.0i along b and 0.50 + 3.2i along c.", "The remaining notes are on the crystal's structure and ground state.", "The crystal lies 34 meV per atom above another structure of this formula, one from the Materials Project in space group I4_1md.", "The ground state's bands, in r²SCAN, touch or overlap only slightly, and that functional can close a real gap."]}, "run_times": {"this_property": ["r²SCAN single point with independent-particle optics (6 atoms, 900 k-points, 225-point k-mesh for the optics, 57 bands, k·p interpolation between the k-points): 40 s on 4 vCPUs (Intel Xeon)."]}}